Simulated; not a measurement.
{"formula": "YAgTe2", "space_group": "P-42_1m", "property": "point defect", "of": {"defect": "Y on Ag's site"}, "method": {"name": "HSE06 supercell at one k-point, with the atoms held where r²SCAN+rVV10 left them after a search in PBEsol, and corrected for its size", "program": "VASP 6.6.1, with our DFT code for the band gap and the permittivities, and pydefect 0.10.1 for the correction", "known_error": "This sort of defect wasn't checked systematically, but donors' levels deeper than 0.1 eV were 0.3 eV from measured ones on average, and anion vacancies' 0.5 eV."}, "notes": ["Charges from +2 to −2 were calculated, in a supercell of 48 atoms whose images lie 10.1 Å apart. There, at one mean-value k-point, away from Γ, VASP relaxed 21 defect structures with PBEsol, and then, with r²SCAN+rVV10, the best at each charge that the defect held. A relaxation stops, often at its first step in the second functional, once it is predicted to gain under 4 meV more in the first or 8 meV in the second, and that gain is counted. One that runs out of steps may have up to 50 meV left. The size correction (after Kumagai and Oba) uses a static permittivity of 16.3 to 17.8 by axis.", "Only the nearest neighbours are listed, so longer bonds may be left out.", "The remaining notes are on the crystal's structure and ground state.", "r²SCAN+rVV10 puts Cu's and Ag's filled d levels too high, so such a compound's gap is typically 0.6 to 1.1 eV too narrow, and can close."], "caution": "The crystal's structure or ground state is in some doubt; see the notes after the results.", "structure": {"cell": {"a": 7.114, "c": 4.633}, "sites": [["Ag", "2a", 0, 0, 0], ["Y", "2c", 0, 0.5, 0.2001], ["Te", "4e", 0.2026, 0.7026, 0.7129]], "relaxed_in": "r²SCAN+rVV10", "starting_structure": "a calculated one from the Materials Project"}, "values": {"host_band_gap_eV": 1.45, "stable_charges": [2, 1, 0], "transition_levels": [{"charges": "+2/+1", "above_valence_band_eV": 1.05, "below_conduction_band_eV": 0.4}, {"charges": "+1/0", "above_valence_band_eV": 1.37, "below_conduction_band_eV": 0.08}]}, "ground_state": {"method": "r²SCAN+rVV10", "program": "our DFT code", "energy_above_hull_meV_per_atom": 2, "magnetic_order": "none"}, "notes_on_the_results": {"notes": ["VASP then ran HSE06 on five of the defect's structures and on the perfect cell, with the atoms held. Those are the states that were stable in r²SCAN or might become so, and the hybrid hasn't tested any other charge. The valence-band top is the perfect cell's highest level, moved by r²SCAN's step from its k-point to the true top, and the gap of 1.4 eV is HSE06's by our DFT code. These values leave out spin–orbit coupling, which narrows the ground state's gap by 0.03 eV.", "As the Fermi level rises through the gap, the defect's charge goes from +2 to +1, then 0. (+2/+1) lies 1.05 eV above the valence-band top and 0.40 eV below the conduction-band bottom. (+1/0) lies 1.37 eV above the valence-band top and 0.08 eV below the conduction-band bottom. No negative state was found to be stable in the gap (though the crossing (0/−1) lies only 0.24 eV inside the conduction band).", "Counting from the valence-band top, the study from r²SCAN+rVV10's energies, in the same gap, has (+2/+1) at 1.00 eV; (+1/0) at 1.27 eV.", "At a charge of +2, it has 6 Te at 2.95 to 3.23 Å and 1 Ag at 3.58 Å, where Ag had 4 Te at 2.88 Å, and lies 1.0 Å off the site. At a charge of +1, with one unpaired electron and 43% of the atoms' spin on one Y, it has 6 Te at 2.97 to 3.27 Å, where Ag had 4 Te at 2.88 Å, and lies 1.0 Å off the site. At a charge of 0, it has 6 Te at 2.98 to 3.27 Å and 1 Ag at 3.59 Å, where Ag had 4 Te at 2.88 Å, and lies 1.0 Å off the site.", "The remaining notes are on the crystal's structure and ground state.", "Only estimates put some other structures of this formula higher, so one may still be lower. They rest on stored DFT results in our DFT code's r²SCAN, shifted by a fit to the scale of our DFT code's r²SCAN+rVV10. Only the shift depends on structures that a learned potential relaxed."]}, "run_times": {"this_property": ["Our DFT code, r²SCAN single point, 2 runs (8 atoms): 10 s (48 k-points) and 25 s (160 k-points) on 4 vCPUs.", "Our DFT code, r²SCAN single point with band energies, 5 runs (8 atoms): from 9 s (48 k-points, bands at 6 k-points) to 16 s (48 k-points, bands at 46 k-points) on 4 vCPUs, summing to 64 s.", "Our DFT code, HSE06 single point with band energies (8 atoms, 64 k-points, bands at 2 k-points): 65 s on 16 vCPUs (AMD EPYC).", "Our DFT code, r²SCAN DFPT Γ-point phonons, permittivity and Born charges with their ground state (8 atoms, 90 k-points, further k-points of its own for the field's response): 65 s on 16 vCPUs (AMD EPYC).", "pydefect, finite-size charge corrections, 29 runs: 2 to 4 s each on 4 vCPUs, summing to 62 s.", "Its runs, timed or not, include those on the perfect crystal, and the semilocal search for the defect's structures."]}}